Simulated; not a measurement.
{"formula": "La4AsSe3", "space_group": "I4/mmm", "property": "orbital make-up of the electronic states", "method": {"name": "r²SCAN+rVV10, with Löwdin's projections of the states", "program": "our DFT code", "known_error": "In our tests on 61 crystals, our DFT code and VASP agreed within 0.05 eV on a centre and 1 point on a share nine times in ten, but another choice of orbitals often changes a share by 10 to 60% of itself, and typically moves a centre by 0.1 eV, or by 0.3 for an early metal's d and 0.7 for a metal's p."}, "notes": ["Our DFT code projects the states on free atoms' orbitals, made orthogonal by Löwdin's method, and our own script averages over energy, so counts and shares are approximate.", "A shell's centre is the mean energy of the middle 80% of its filled states, over all its element's atoms, and its marks are the means around their 10% and 90% points. Its count includes its share of the bonds, so a formally empty shell has one too.", "Energies are from the Fermi level, and states are counted down to −12 eV, or −17 for La 5d, As 4s, As 4p and Se 4p. A shell may have gaps between its marks, so its centre is a mean and needn't be a level. Weight in a distant band can pull a mark far out, and the centre too.", "Densities of states are of both spins, and are converged to about 5%, except beside narrow peaks and in dips. Those at the Fermi level are averaged over about 0.1 eV, so beside a steep edge they take in its tail.", "The rest of the states lies in shells that aren't named, such as most elements' outer s, or in no orbital, as between the atoms. Most metals' empty p shells aren't projected on, so their neighbours' counts and shares take in part of that weight.", "The d shell of La is wide enough to take in part of the neighbours' states, so its weight in the filled states and at the Fermi level can be too high.", "The f shell of La is empty in the free atom, so its count is mixed in from other states, and its weight in the filled states and at the Fermi level depends much on the projection.", "These states are calculated without spin–orbit coupling, which would split Se 4p."], "values": {"filled_shells": {"La 5d": {"electrons_per_atom": 2.1, "centre_eV": null, "lower_mark_eV": null, "upper_mark_eV": -0.3}, "La 4f": {"electrons_per_atom": 0.2, "centre_eV": -2.31, "lower_mark_eV": -4.6, "upper_mark_eV": -0.1}, "As 4s": {"electrons_per_atom": 1.5, "centre_eV": -10.7, "lower_mark_eV": -11.0, "upper_mark_eV": -10.4}, "As 4p": {"electrons_per_atom": 3.7, "centre_eV": -2.78, "lower_mark_eV": -3.6, "upper_mark_eV": -2.2}, "Se 4p": {"electrons_per_atom": 4.5, "centre_eV": -4.4, "lower_mark_eV": -5.2, "upper_mark_eV": -3.7}}, "states_at_the_fermi_level_per_eV_per_atom": 0.5, "mean_states_per_eV_per_atom_in_ranges_from_the_fermi_level": {"−1.5 to 0 eV": 0.25, "−0.3 to 0 eV": 0.43, "0 to 0.3 eV": 0.59, "0 to 1.5 eV": 1.11}, "shares_at_the_fermi_level_percent": {"La 5d": 72, "La 4f": 17, "Se 4p": 4, "As 4p": 2, "the rest": 5}, "states_at_the_fermi_level_per_eV_per_atom_of_its_element": {"La 5d": 0.72, "La 4f": 0.17, "As 4s": 0.003, "As 4p": 0.099, "Se 4p": 0.057}}, "structure": {"cell": {"a": 6.103, "c": 12.201}, "sites": [["La", "4c", 0, 0.5, 0], ["La", "4e", 0, 0, 0.2462], ["As", "2a", 0, 0, 0], ["Se", "2b", 0, 0, 0.5], ["Se", "4d", 0, 0.5, 0.25]], "relaxed_in": "r²SCAN+rVV10", "starting_structure": "a calculated one from the Alexandria database"}, "ground_state": {"method": "r²SCAN+rVV10", "program": "our DFT code", "energy_above_hull_meV_per_atom": 2, "magnetic_order": "none"}, "notes_on_the_results": {"notes": ["Part of La 5d lies far down, among the s bands, which pull its lower mark down to −9.0 eV, and can pull its centre too, which comes out at −3.23 eV, so neither is given as a value.", "Within 1.5 eV of the Fermi level the density of states, per eV and atom and averaged over about 0.1 eV, is highest (4.86) at the upper end of that range. Within 1.5 eV of the Fermi level it is lowest (0.039) at the lower end of that range."]}, "run_times": {"this_property": ["Our DFT code, r²SCAN+rVV10 single point with density of states (8 atoms, 7×7×7 k-mesh, 12×12×12 k-mesh for the density of states): 20 s on 16 vCPUs (AMD EPYC)."]}}